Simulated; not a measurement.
{"formula": "RuTa2O7F", "space_group": "Cmmm", "property": "band gap", "method": {"name": "HSE06, without phonons or spin–orbit coupling", "program": "dft", "known_error": "In our one test on a magnet of a 4d or 5d metal HSE06's gap was about 2 eV wider than the measured one, and in 44 magnetic insulators of 3d metals it missed by 0.7 eV on average."}, "notes": ["Whether the gap is direct is judged in the zone of the magnetic cell, which is twice as large as the crystal's primitive cell and folds its bands.", "Spin–orbit coupling, which is left out, may change this gap.", "The remaining notes are on the crystal's structure and ground state.", "The magnetic orders were compared without spin–orbit coupling, which is strong on Ru, and can change which is lowest.", "r²SCAN can choose the wrong magnetic order, or give one to a crystal that really has none."], "structure": {"cell": {"a": 6.441, "b": 10.538, "c": 3.794}, "sites": [["Ru", "2a", 0, 0, 0], ["Ta", "4i", 0, 0.3034, 0], ["O", "2d", 0, 0, 0.5], ["O", "4j", 0, 0.3201, 0.5], ["O", "8p", 0.1873, 0.1464, 0], ["F", "2b", 0.5, 0, 0]], "relaxed_in": "r²SCAN", "starting_structure": "a calculated one, made by putting other elements into a structure from the Materials Project or the Crystallography Open Database and relaxing it with the learned potential PET-OMat"}, "values": {"band_gap_eV": 1.84, "gap_type": "indirect", "least_direct_gap_eV": 1.91, "band_gap_with_spin_orbit_eV": null}, "ground_state": {"method": "r²SCAN", "program": "dft", "energy_above_hull_meV_per_atom": 15, "band_gap_eV": 0.5, "band_gap_with_spin_orbit_eV": 0.48, "magnetic_order": "antiferromagnetic"}, "notes_on_the_results": {"notes": ["HSE06 with spin–orbit coupling isn't set up here for magnets. The change that the coupling makes in r²SCAN would leave a gap of 1.82 eV, but what it does to this partly filled shell there needn't hold in HSE06."]}, "run_times": {"this_property": ["HSE06 single point with band energies (22 atoms, 36 k-points, bands at 4 k-points, spin-polarised): 57 s on 16 vCPUs (AMD EPYC)."]}}